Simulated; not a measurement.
{"series": "Core levels after a step on 4H-SiC(0001), with one OH on each top Si atom: M(NMe₂)₄ binds at O–H and loses NMe₂ as HNMe₂", "what_changes": "the central atom M", "about": "These values are gathered from the members' own records, and the series may have further members that aren't given here. A pair of members is compared in the methods that have both. The methods disagree on it if two put it in opposite orders, each by more than any stated margin, and it's otherwise too close to tell if one is within that margin. Signs are counted likewise. A percentage is null where the mean size is within the margin. Agreement between methods doesn't show that they're right.", "quantities": [{"quantity": "N 1s binding energy from the clean face's vacuum level, in eV", "methods_and_checks": ["Plane-wave PAW DFT in VASP 6.6.1, as the difference of total energies with and without a core hole, corrected on a surface for the hole's periodic images. Each functional takes the same structure, which r²SCAN+rVV10 in our DFT code relaxed, mostly from a learned potential's proposal. Each element's binding energies are tied to one measured line, so the functionals' agreement on their size shows little, and it's their changes between members that test them. The runs have a frozen core, and on our test molecules r²SCAN's 2p shifts of Al, Si, P and S were on average 6 to 7% larger than all-electron PySCF's, by up to 0.6 eV, and some metals' were off by as large a share or more. A small shift whose initial- and final-state parts nearly cancel can be off by a larger one. A member with unlike atoms of an element gives the sort that its note names. Unless the quantity names an element, that atom can be of another element from one member to the next, as the one that binds comes first. Outside metals each face has its own zero, its vacuum level, so a change of binding energy between faces includes that of their potentials, and spectra wouldn't show it as it stands. Members can differ in their site and coverage, and their own records have the known errors."], "members": [{"member": "Hf", "note": "1s of N in C6H18HfN3, bonded to 2 C and Hf; its own record has a doubt; its sort is unchecked against measurements", "r²SCAN": 402.28, "HSE06": 402.33, "PBEsol": 402.47}, {"member": "Ti", "note": "1s of N in C6H18N3Ti, bonded to 2 C and Ti; its sort is unchecked against measurements", "r²SCAN": 402.8, "HSE06": 402.86, "PBEsol": 402.95}], "agreement": {"margin": 0.1, "all methods": {"on_each_member's_sign": {"agree": 2, "disagree": 0}, "on_each_pair's_order": {"agree": 1, "disagree": 0}}, "HSE06 against r²SCAN": {"on_each_member's_sign": {"agree": 2, "disagree": 0}, "on_each_pair's_order": {"agree": 1, "disagree": 0}, "mean_difference": 0.055, "mean_absolute_difference_as_percent_of_the_mean_size": 0.0, "mean_absolute_difference_in_changes_between_members_as_percent_of_their_mean_size": 1.9}, "PBEsol against r²SCAN": {"on_each_member's_sign": {"agree": 2, "disagree": 0}, "on_each_pair's_order": {"agree": 1, "disagree": 0}, "mean_difference": 0.17, "mean_absolute_difference_as_percent_of_the_mean_size": 0.0, "mean_absolute_difference_in_changes_between_members_as_percent_of_their_mean_size": 7.7}}}, {"quantity": "C 1s binding energy from the clean face's vacuum level, in eV", "methods_and_checks": ["Plane-wave PAW DFT in VASP 6.6.1, as the difference of total energies with and without a core hole, corrected on a surface for the hole's periodic images. Each functional takes the same structure, which r²SCAN+rVV10 in our DFT code relaxed, mostly from a learned potential's proposal. Each element's binding energies are tied to one measured line, so the functionals' agreement on their size shows little, and it's their changes between members that test them. The runs have a frozen core, and on our test molecules r²SCAN's 2p shifts of Al, Si, P and S were on average 6 to 7% larger than all-electron PySCF's, by up to 0.6 eV, and some metals' were off by as large a share or more. A small shift whose initial- and final-state parts nearly cancel can be off by a larger one. A member with unlike atoms of an element gives the sort that its note names. Unless the quantity names an element, that atom can be of another element from one member to the next, as the one that binds comes first. Outside metals each face has its own zero, its vacuum level, so a change of binding energy between faces includes that of their potentials, and spectra wouldn't show it as it stands. Members can differ in their site and coverage, and their own records have the known errors."], "members": [{"member": "Hf", "note": "1s of C in C6H18HfN3, bonded to 3 H and N; its own record has a doubt; its sort is unchecked against measurements", "r²SCAN": 290.0, "HSE06": 290.03, "PBEsol": 289.98}, {"member": "Ti", "note": "1s of C in C6H18N3Ti, bonded to 3 H and N; its sort is unchecked against measurements", "r²SCAN": 290.45, "HSE06": 290.49, "PBEsol": 290.42}], "agreement": {"margin": 0.1, "all methods": {"on_each_member's_sign": {"agree": 2, "disagree": 0}, "on_each_pair's_order": {"agree": 1, "disagree": 0}}, "HSE06 against r²SCAN": {"on_each_member's_sign": {"agree": 2, "disagree": 0}, "on_each_pair's_order": {"agree": 1, "disagree": 0}, "mean_difference": 0.035, "mean_absolute_difference_as_percent_of_the_mean_size": 0.0, "mean_absolute_difference_in_changes_between_members_as_percent_of_their_mean_size": 2.2}, "PBEsol against r²SCAN": {"on_each_member's_sign": {"agree": 2, "disagree": 0}, "on_each_pair's_order": {"agree": 1, "disagree": 0}, "mean_difference": -0.025, "mean_absolute_difference_as_percent_of_the_mean_size": 0.0, "mean_absolute_difference_in_changes_between_members_as_percent_of_their_mean_size": 2.2}}}]}